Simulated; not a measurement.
{"material": "amorphous Ga₂O₃", "nominal_atomic_percent": {"Ga": 40.0, "O": 60.0}, "how_its_cells_were_made": "The learned potential PET-MAD-S 1.6 cooled 6 melts of about 100 atoms (starting temperature 2700 to 3000 K) at 60 to 67 K/ps, with its pressure corrected to DFT's, to 45% of their starting temperature, and then to 300 K in a few ps. VASP, in r²SCAN+rVV10 without spin, then relaxed each glass's atoms and volume at 0 K. Springs kept the hot anions from pairing. So fast a quench leaves more disorder than a real glass has, and the composition may really crystallise or unmix.", "cell": "Number 4 of 6. One cell's values scatter about the glass's.", "atoms_in_the_cell": {"Ga": 40, "O": 60}, "structure": {"method": "A learned potential's quench, last relaxed in r²SCAN+rVV10 by our DFT code.", "cubic_cell_side_angstrom": 10.592, "positions_angstrom": {"Ga": [[3.27, 7.39, 4.45], [5.99, 6.56, 2.23], [3.49, 5.08, 7.03], [7.58, 9.23, 9.69], [0.94, 1.43, 8.47], [2.95, 3.79, 9.93], [8.28, 0.1, 7.07], [8.76, 2.81, 2.27], [2.76, 9.18, 9.78], [9.61, 7.32, 10.45], [2.86, 2.49, 4.26], [10.23, 10.44, 3.35], [1.72, 6.44, 9.09], [0.02, 9.17, 8.13], [10.4, 3.8, 10.53], [7.79, 1.54, 4.61], [2.33, 10.31, 2.4], [5.0, 6.48, 9.66], [9.09, 3.15, 7.28], [10.44, 0.19, 0.11], [6.03, 3.59, 0.57], [5.5, 0.57, 9.17], [4.11, 8.45, 7.35], [3.49, 1.79, 7.17], [8.58, 5.08, 4.8], [0.99, 3.95, 6.26], [0.65, 6.97, 5.95], [5.08, 9.26, 1.27], [4.81, 0.62, 3.88], [7.15, 8.93, 4.16], [6.05, 3.81, 3.88], [9.31, 7.33, 3.01], [1.74, 7.28, 1.77], [7.83, 5.48, 9.18], [6.07, 3.15, 8.17], [1.96, 10.04, 5.76], [5.97, 6.15, 6.44], [8.24, 7.55, 6.62], [0.61, 4.62, 3.06], [3.73, 4.9, 2.4]], "O": [[1.97, 5.44, 2.12], [6.69, 7.85, 5.64], [8.17, 1.88, 6.38], [5.29, 4.5, 7.2], [6.05, 4.71, 2.19], [7.85, 3.61, 8.51], [8.74, 8.88, 7.67], [2.59, 7.96, 8.27], [0.28, 3.0, 7.7], [5.29, 1.62, 7.46], [1.33, 4.69, 10.0], [1.16, 10.14, 9.48], [4.36, 6.53, 3.15], [2.48, 8.5, 2.94], [9.32, 5.3, 10.25], [3.69, 1.16, 5.28], [9.73, 4.29, 5.96], [10.45, 7.42, 1.53], [10.02, 0.37, 7.79], [10.44, 3.45, 1.79], [5.22, 7.41, 0.73], [2.02, 0.67, 7.1], [6.2, 10.05, 0.11], [9.25, 9.44, 10.47], [3.5, 8.96, 5.61], [0.59, 10.51, 1.75], [7.66, 2.82, 0.9], [5.56, 9.64, 3.13], [10.55, 1.94, 10.11], [7.41, 7.49, 2.84], [8.05, 3.42, 3.89], [2.71, 2.27, 8.95], [4.11, 3.81, 3.83], [6.18, 5.09, 9.97], [6.09, 1.91, 3.92], [1.47, 5.66, 7.09], [4.03, 3.97, 0.82], [3.41, 9.92, 0.83], [3.5, 5.43, 8.96], [1.6, 6.54, 4.48], [7.81, 7.38, 9.97], [5.44, 7.39, 8.11], [9.17, 9.01, 3.71], [7.49, 10.38, 5.28], [9.6, 5.53, 3.27], [0.72, 8.76, 6.42], [7.13, 10.58, 8.5], [6.72, 5.22, 4.93], [3.36, 1.22, 2.8], [9.44, 6.86, 5.42], [1.25, 0.08, 4.2], [9.0, 1.18, 3.21], [0.08, 7.42, 8.95], [2.34, 7.46, 0.07], [7.67, 6.01, 7.41], [4.11, 6.48, 5.99], [2.83, 3.44, 6.41], [4.17, 9.92, 8.67], [5.5, 2.38, 9.82], [1.24, 3.43, 4.36]]}}, "density": {"method": "The volume that VASP's r²SCAN+rVV10 gave after the learned potential's quench.", "known_error": "It was 4% from the measured density (root mean square) in 45 oxide glasses and dense films.", "g_per_cm3": 5.24}, "thermal_conductivity": {"method": "Calculated by the harmonic theory of Allen and Feldman, in r²SCAN+rVV10 without spin, by our plane-wave PAW DFT code. That relaxed the cell's atoms again at its volume, to 0.003 eV/Å, and found its force constants by perturbation theory, at 500 eV and Γ. They were interpolated to 4×4×4 wavevectors, with the long-ranged forces of the Born charges. A mode's diffusivity sums its couplings to the others by the heat flux, and we gave that sum's delta function a Gaussian's standard deviation of 1.1 meV, which is four spacings of the lower half of the modes. The modes have Bose–Einstein statistics, and the structure is frozen at every temperature. Anharmonicity, the long free paths of sound waves, any electrons' heat and a film's interfaces are left out.", "known_error": "It usually reads low, and it failed its check on films. For about 55 bulk oxide glasses at room temperature, it gave a median 0.8 of the measured value, and 0.65 to 1.1 for eight in ten. About a quarter of those were measured as diffusivities, which we multiplied by our own heat capacities. For 19 oxide and nitride films the median was 0.8 too, but that range was 0.5 to 1.6, and it predicted the changes between one laboratory's films no better than assuming none. In–Zn and In–Ga–Zn oxides read 0.45 to 0.75, and no oxide of Hf or Zr could be checked. Other temperatures are nearly unchecked, and the cold values can be much lower still, as Si₃N₄'s was at 100 K.", "at_300_k_w_per_m_k": 0.947, "along_x_y_and_z_at_300_k_w_per_m_k": [0.972, 0.998, 0.87], "by_temperature_w_per_m_k": {"100 K": 0.504, "150 K": 0.687, "200 K": 0.807, "250 K": 0.889, "300 K": 0.947, "400 K": 1.02, "500 K": 1.06, "600 K": 1.08}}, "dielectric_response": {"method": "Perturbation theory in r²SCAN+rVV10 by our DFT code, on a shifted 2×2×2 mesh, with the ions' part from the harmonic modes at Γ. One soft mode can dominate that part in a cell.", "known_error": "These weren't themselves checked against measurements. In 356 oxide cells both constants were a median 2% above those of a method in VASP, whose static constant erred by about 25% against measured oxides. That one was 1.6 to 1.8 times too high for five of nine films with much La or Zr, and only 0.4 to 0.6 of the four highest measured constants, those of Nb₂O₅, SrTa₂O₆, LaLuO₃ and a bismuth borate.", "electronic_dielectric_constant": 3.58, "static_dielectric_constant": 10.8, "mean_born_charges_e": {"Ga": 2.97, "O": -1.98}}, "run_times": ["r²SCAN+rVV10 relaxation, perturbation theory with a field and Allen–Feldman sums in our DFT code (100 atoms): 615 s on 16 vCPUs (AMD EPYC)."]}